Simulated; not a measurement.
{"formula": "Sr3ZrV2O9", "space_group": "C2", "property": "orbital make-up of the electronic states", "method": {"name": "r²SCAN+U (U = 1 eV on V), with Löwdin's projections of the states", "program": "our DFT code", "known_error": "In our tests on eleven compounds of Cr to Ni, VASP's U, which acts on other orbitals than our DFT code's, gave the d states 1 to 9 points more of the valence edge, in one made the lowest empty state another band's, and moved the d states' centre up by up to 0.4 eV and the anion's p down by up to 0.6 in the five where those were compared, while another choice of orbitals often changes a share by 10 to 60% of itself."}, "notes": ["Our DFT code projects the states on free atoms' orbitals, made orthogonal by Löwdin's method, and our own script averages over energy, so counts and shares are approximate.", "A shell's centre is the mean energy of the middle 80% of its filled states, over all its element's atoms, and its marks are the means around their 10% and 90% points. Its count includes its share of the bonds, so a formally empty shell has one too.", "What a shell has below the lowest energy that is counted, as in the 2s bands of N, O and F, is left out, so its count can be short.", "Energies are from the valence-band top, and states are counted down to −12 eV. A shell may have gaps between its marks, so its centre is a mean and needn't be a level. Weight in a distant band can pull a mark far out, and the centre too.", "The U lowers the filled states of the shell that it acts on and raises the empty ones, so these figures depend on its size.", "The shares of the highest filled and the lowest empty state are means over any states that are degenerate with them. Those within 0.3 eV can differ, since a flatter band nearby can outweigh that state.", "The rest of the states lies in shells that aren't named, such as most elements' outer s, or in no orbital, as between the atoms. Most metals' empty p shells aren't projected on, so their neighbours' counts and shares take in part of that weight.", "The empty d shell of Sr is projected on for the shares, and not for the counts.", "The d shell of Sr is wide enough to take in part of the neighbours' states, so its weight in the filled states can be too high.", "The remaining notes are on the crystal's structure and ground state.", "r²SCAN+U can choose the wrong magnetic order, or give one to a crystal that really has none.", "A U can give moments to a compound with one d electron that really has none, as it does the metal SrVO₃, and VO₂, whose ions really pair.", "With a U, an order of the d orbitals can distort a crystal far more than it really does."], "caution": "The crystal's structure or ground state is in some doubt; see the notes after the results.", "structure": {"cell": {"a": 9.733, "b": 5.561, "c": 6.856, "beta": 90.95}, "sites": [["Sr", "2a", 0, 0, 0], ["Sr", "4c", 0.1658, 0.4996, 0.327], ["Zr", "2b", 0, 0.9988, 0.5], ["V", "4c", 0.1665, 0.4971, 0.8409], ["O", "2a", 0, 0.5125, 0], ["O", "4c", 0.0868, 0.2521, 0.6805], ["O", "4c", 0.0898, 0.7326, 0.6737], ["O", "4c", 0.1701, 0.9962, 0.3249], ["O", "4c", 0.2499, 0.2827, 0.0049]], "relaxed_in": "r²SCAN+U (U = 1 eV on V)", "starting_structure": "a calculated one from the Alexandria database"}, "values": {"filled_shells": {"Zr 4d": {"electrons_per_atom": 1.9, "centre_eV": -4.48, "lower_mark_eV": -5.7, "upper_mark_eV": -2.7}, "V 3d": {"electrons_per_atom": 2.9, "centre_eV": -3.73, "lower_mark_eV": -5.6, "upper_mark_eV": -0.2}, "O 2p": {"electrons_per_atom": 5.1, "centre_eV": -3.51, "lower_mark_eV": -5.4, "upper_mark_eV": -1.8}}, "shares_within_0.3_eV_of_the_valence_band_top_percent": {"V 3d": 66, "O 2p": 28, "Sr 4d": 2, "Zr 4d": 2, "the rest": 2}, "shares_within_0.3_eV_of_the_conduction_band_bottom_percent": {"V 3d": 77, "O 2p": 14, "Zr 4d": 6, "Sr 4d": 2, "the rest": 1}, "shares_of_the_highest_filled_state_percent": {"V 3d": 63, "O 2p": 34, "Sr 4d": 1, "Zr 4d": 1, "the rest": 2}, "shares_of_the_lowest_empty_state_percent": {"V 3d": 77, "O 2p": 11, "Zr 4d": 9, "Sr 4d": 3, "the rest": 1}}, "ground_state": {"method": "r²SCAN+U", "program": "our DFT code", "energy_above_hull_meV_per_atom": 20, "magnetic_order": "antiferromagnetic"}, "notes_on_the_results": {"notes": ["The remaining notes are on the crystal's structure and ground state.", "The crystal's relaxation began in space group P-3m1 with 15 atoms in the primitive cell, and didn't keep that symmetry.", "The electrons with a U may settle in several states, and this is the lowest that a search found in this cell."]}, "run_times": {"this_property": ["Our DFT code, r²SCAN+U single point with density of states, 2 runs (30 atoms, 90 k-points, 480-point k-mesh for the density of states, spin-polarised): 6.9 to 9.7 min each on 16 vCPUs (AMD EPYC).", "Of these, the runs added for the analysis of the shells (methods run: r²SCAN+U) used 1.8 vCPU-hours.", "Of these, the runs added for the analysis of the band edges (methods run: r²SCAN+U) used 2.6 vCPU-hours.", "A calculation may also rest on runs that weren't added for it."]}}